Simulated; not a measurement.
{"conductor": "RuAl (CsCl type)", "space_group": "Pm-3m (221)", "shape": "a free-standing wire along [110]", "atoms_in_the_bare_cut's_repeat": "Al29Ru29", "nominal_diameter_nm_at_r²SCAN's_lattice": 1.52, "series": ["The wires of RuAl (CsCl type) along [110]"], "about": "The ballistic conductance counts the channels that are open along the current, with the atoms at rest. It's the most that this perfect periodic structure could pass, with ideal contacts, and isn't a resistivity: a real line conducts far less once it's longer than a mean free path, and roughness can scatter its surface's states most.", "method": "Plane-wave PAW DFT in VASP, in r²SCAN, PBEsol and RPBE, at 450 eV, with the datasets Al and Ru_pv, about 11 Å of vacuum and no dipole correction. The structure is r²SCAN's, and in PBEsol and RPBE it's scaled evenly to that method's own bulk volume, without being relaxed again. The self-consistent run, which gives the work function, has a Gaussian smearing of 0.06 eV, and k-points that span 60 Å or more. In its fixed potential we took the bands and their slopes at 45 k-points in r²SCAN, on a mesh that is 3 times as fine near the Fermi level. Our own script then continued each level linearly across its cell of that mesh, found the chemical potential at 300 K, and averaged the number of open channels over the electrons' energies. The bulk's values are calculated likewise, along the same direction. The nominal diameter and cross-section are those of a cylinder that holds the conductor's atoms at the bulk's mean volume for an atom. The excess energy is at 0 K, over as much of the bulk crystal as its atoms make. 1 fΩ m² is 10⁻¹⁵ Ω m², and one quantum is 77.5 µS.", "structure_found_by": "Of the round cuts of about this diameter through the crystal, we took the one that breaks the fewest bonds for its girth and keeps near the formula, by a count of bonds and not by DFT. It keeps r²SCAN's bulk lattice along its axis, in the shortest repeat. PBEsol relaxed all its atoms, both as cut and from a shaken start with no symmetry. The shaken one ended no lower, to within 15 meV, so r²SCAN then relaxed the other. Longer repeats and other packings weren't searched, so it needn't be the lowest form, and a real wire might reconstruct or break up. r²SCAN's relaxation has 0.1 eV of smearing, and k-points that span 40 Å or more. With those it also tried a start with parallel moments and one with mixed signs. The cell is 0.226 eV lower with moments, so it was relaxed again with them, and the other methods start from those. Each method's final run also started from larger moments, whose state is taken, with no further relaxation, if it's over 3 meV lower. Another magnetic order may be lower still.", "tests": "Our sums gave free electrons' exact conductance within 1% in one, two and three dimensions, but they can miscount at a node or a small gap, usually upwards, unless the mesh there is very fine. Several metals' bulk conductances are within about 1% of those that a second code, our DFT code, gave by another method, and CoSi's and CuAl2's within 3%. A finer mesh moved most tested bulks' by at most about 1%. In six wires, of Cu, Ru, Mo, NiAl, CoSi and NbAs, a cutoff of 600 eV, 5 Å more vacuum or denser k-points in the self-consistent run moved r²SCAN's conductance by at most 1.3%, its excess energy by 0.2% and its work function by 0.09 eV (2%). Two other settings matter more. ", "lab_check": "The conductance hasn't been checked against measurements. The work functions missed our check, on 24 clean faces of ten elements, in films of 1.5 nm or more, against Derry, Kern and Worth's recommended values (as arXiv:1902.07811 quotes them). On average r²SCAN's were 0.28 eV (5.9%) off, PBEsol's 0.20 eV (4.2%) and RPBE's 0.41 eV (8.7%), mostly too low, where our mark was 5%. Their changes between faces were 38 to 43% off, against a mark of 35%, though about 89% had the right sign.", "doubts": ["Some of these results are doubtful; see the notes after them."], "results": {"r²SCAN": {"ballistic_conductance_along": {"[110]": {"in_quanta_of_2e2_over_h": 13.5, "per_area_of_the_cross_section_per_fOhm_m2": 0.572, "the_bulk's_per_fOhm_m2": 1.36, "over_the_bulk's": 0.42, "quanta_with_the_chemical_potential_shifted_by_eV": {"-0.2": 12.9, "-0.1": 13.6, "+0.1": 12.3, "+0.2": 11.1}, "percent_in_the_up_spin": 51, "conductivity_over_the_bulk's_if_all_states_had_one_lifetime": 0.218}}, "density_of_states_at_the_chemical_potential_per_eV_and_atom_of_the_conductor": 0.639, "the_bulk's_density_of_states": 0.773, "work_function_eV": 4.33, "excess_energy_eV_per_atom": 0.599, "excess_energy_per_nominal_surface_J_m2": 2.75, "moments_in_the_atoms'_spheres_muB": {"least": -0.4, "most": 1.57, "sum": 5.9}}, "PBEsol": {"lengths_scaled_by": 0.9978, "ballistic_conductance_along": {"[110]": {"in_quanta_of_2e2_over_h": 11.5, "per_area_of_the_cross_section_per_fOhm_m2": 0.492, "the_bulk's_per_fOhm_m2": 1.37, "over_the_bulk's": 0.359, "quanta_with_the_chemical_potential_shifted_by_eV": {"-0.2": 13.5, "-0.1": 13.2, "+0.1": 11.7, "+0.2": 12.3}, "percent_in_the_up_spin": 47, "conductivity_over_the_bulk's_if_all_states_had_one_lifetime": 0.145}}, "density_of_states_at_the_chemical_potential_per_eV_and_atom_of_the_conductor": 0.859, "the_bulk's_density_of_states": 0.794, "work_function_eV": 4.42, "excess_energy_eV_per_atom": 0.627, "excess_energy_per_nominal_surface_J_m2": 2.9, "moments_in_the_atoms'_spheres_muB": {"least": -0.02, "most": 0.27, "sum": 1.38}}, "RPBE": {"lengths_scaled_by": 1.0125, "ballistic_conductance_along": {"[110]": {"in_quanta_of_2e2_over_h": 11.8, "per_area_of_the_cross_section_per_fOhm_m2": 0.488, "the_bulk's_per_fOhm_m2": 1.33, "over_the_bulk's": 0.368, "quanta_with_the_chemical_potential_shifted_by_eV": {"-0.2": 13.3, "-0.1": 13.0, "+0.1": 11.8, "+0.2": 12.0}, "percent_in_the_up_spin": 49, "conductivity_over_the_bulk's_if_all_states_had_one_lifetime": 0.159}}, "density_of_states_at_the_chemical_potential_per_eV_and_atom_of_the_conductor": 0.838, "the_bulk's_density_of_states": 0.855, "work_function_eV": 4.22, "excess_energy_eV_per_atom": 0.528, "excess_energy_per_nominal_surface_J_m2": 2.37, "moments_in_the_atoms'_spheres_muB": {"least": -0.11, "most": 0.83, "sum": 3.42}}}, "agreement_on_the_conductance_per_area": {"[110]": {"range_across_methods_as_percent_of_their_mean": 16, "it_is": "below the bulk's in every method"}}, "inside_the_wire": {"about": "In r²SCAN. The shares of the conductance along [110] weigh each state by its projections on the atoms' spheres, which favour d orbitals.", "a_bond_joins_atoms_of_the_ideal_cut_within_A": 3.1, "percent_of_the_bulk's_bonds_lost": 18, "mean_change_in_a_bond's_length_percent": -1.0, "widest_distance_across_between_nuclei_A": 14.2, "percent_of_atoms_that_lost_a_bond": 55, "percent_of_the_conductance_on_those": 55}, "structure_in_r²SCAN": {"repeat_A": [[4.2186, 0.0, 0.0]], "currents'_directions": {"[110]": [1.0, 0.0, 0.0]}, "atoms_A": [["Ru", 0.0, 6.425, 10.394], ["Al", 2.109, 6.425, 11.891], ["Al", 2.109, 6.425, 8.948], ["Ru", 2.109, 8.519, 10.408], ["Ru", 2.109, 4.331, 10.408], ["Al", 0.0, 8.505, 11.876], ["Al", 0.0, 4.345, 11.876], ["Ru", 0.0, 6.425, 13.394], ["Al", 0.0, 8.559, 8.902], ["Al", 0.0, 4.291, 8.902], ["Ru", 2.109, 8.506, 13.375], ["Ru", 2.109, 4.344, 13.375], ["Ru", 0.0, 6.425, 7.483], ["Al", 2.109, 6.425, 14.895], ["Ru", 2.109, 8.543, 7.446], ["Ru", 2.109, 4.307, 7.446], ["Ru", 0.0, 10.611, 10.395], ["Ru", 0.0, 2.239, 10.394], ["Al", 2.109, 10.621, 11.877], ["Al", 2.109, 2.229, 11.877], ["Al", 0.0, 8.54, 14.856], ["Al", 0.0, 4.31, 14.856], ["Al", 2.109, 10.543, 9.0], ["Al", 2.109, 2.307, 9.0], ["Ru", 0.0, 10.573, 13.313], ["Ru", 0.0, 2.277, 13.313], ["Al", 2.109, 6.425, 6.166], ["Al", 0.0, 8.544, 6.012], ["Al", 0.0, 4.306, 6.012], ["Ru", 0.0, 10.803, 7.342], ["Ru", 0.0, 6.425, 16.397], ["Ru", 0.0, 2.047, 7.342], ["Al", 2.109, 10.64, 14.81], ["Al", 2.109, 2.21, 14.81], ["Ru", 2.109, 8.619, 16.406], ["Ru", 2.109, 4.231, 16.406], ["Ru", 2.109, 12.729, 10.35], ["Ru", 2.109, 0.121, 10.35], ["Al", 0.0, 12.702, 11.853], ["Al", 0.0, 0.148, 11.853], ["Ru", 0.0, 6.425, 4.6], ["Al", 2.109, 10.379, 5.785], ["Al", 2.109, 2.471, 5.785], ["Al", 0.0, 12.726, 9.005], ["Al", 0.0, 0.124, 9.005], ["Ru", 2.109, 12.722, 13.308], ["Ru", 2.109, 8.167, 4.497], ["Ru", 2.109, 4.683, 4.497], ["Ru", 2.109, 0.128, 13.307], ["Ru", 0.0, 10.66, 16.245], ["Ru", 0.0, 2.19, 16.245], ["Al", 2.109, 6.425, 17.593], ["Ru", 2.109, 12.412, 7.448], ["Ru", 2.109, 0.438, 7.448], ["Al", 0.0, 8.585, 17.644], ["Al", 0.0, 4.264, 17.644], ["Al", 0.0, 12.606, 14.69], ["Al", 0.0, 0.243, 14.69]], "their_moments_muB": [-0.11, 0.0, 0.0, -0.05, -0.05, 0.0, 0.0, -0.14, 0.0, 0.0, -0.09, -0.09, 0.04, 0.01, 0.03, 0.03, 0.06, 0.06, 0.0, 0.0, 0.0, 0.0, -0.02, -0.02, -0.09, -0.09, -0.02, -0.01, -0.01, 0.69, -0.01, 0.69, 0.01, 0.01, -0.13, -0.13, 0.34, 0.34, 0.0, 0.0, 1.0, -0.02, -0.02, -0.01, -0.01, 0.08, 0.58, 0.58, 0.08, -0.39, -0.39, 0.0, 1.55, 1.55, 0.0, 0.0, 0.0, 0.0]}, "notes_on_the_results": {"doubts": ["It has moments in r²SCAN, unlike the bulk in these runs. r²SCAN tends to overestimate a metal's moments, so they may be too large or spurious.", "The methods differ by over half on the largest moment, which is part of their spread."]}, "run_times": ["r²SCAN relaxation of a bulk crystal, in VASP (2 atoms): 20 s on 16 vCPUs (AMD EPYC).", "r²SCAN bands of a bulk crystal, in VASP (2 atoms): 431 s on 16 vCPUs (Intel Xeon).", "PBEsol relaxation of a bulk crystal, in VASP, 2 runs (2 atoms): 6 to 12 s each on 16 vCPUs (AMD EPYC, Intel Xeon).", "PBEsol bands of a bulk crystal, in VASP (2 atoms): 132 s on 16 vCPUs (Intel Xeon).", "RPBE relaxation of a bulk crystal, in VASP, 2 runs (2 atoms): 7 to 16 s each on 16 vCPUs (AMD EPYC).", "RPBE bands of a bulk crystal, in VASP (2 atoms): 176 s on 16 vCPUs (Intel Xeon).", "PBEsol relaxation of a wire, in VASP, 2 runs (58 atoms): 4,047 to 7,644 s each on 32 vCPUs (AMD EPYC, Intel Xeon).", "r²SCAN relaxation of a wire, in VASP, 2 runs (58 atoms): 4,422 to 6,628 s each on 32 vCPUs (AMD EPYC, Intel Xeon).", "r²SCAN single point of a wire, in VASP, 3 runs (58 atoms): 4,039 to 5,765 s each on 32 vCPUs (AMD EPYC, Intel Xeon).", "r²SCAN relaxation of a wire, in VASP, which ended unfinished (58 atoms): 11,035 s on 32 vCPUs (AMD EPYC).", "r²SCAN bands of a wire, in VASP (58 atoms): 25,743 s on 32 vCPUs (AMD EPYC).", "r²SCAN single point of a bulk crystal, in VASP (2 atoms): 220 s on 16 vCPUs (AMD EPYC).", "PBEsol bands of a wire, in VASP (58 atoms): 15,517 s on 32 vCPUs (AMD EPYC).", "PBEsol single point of a wire, in VASP (58 atoms): 2,870 s on 32 vCPUs (Intel Xeon).", "PBEsol single point of a bulk crystal, in VASP (2 atoms): 64 s on 16 vCPUs (AMD EPYC).", "RPBE bands of a wire, in VASP (58 atoms): 14,263 s on 32 vCPUs (Intel Xeon).", "RPBE single point of a wire, in VASP (58 atoms): 3,348 s on 32 vCPUs (AMD EPYC).", "RPBE single point of a bulk crystal, in VASP (2 atoms): 84 s on 16 vCPUs (AMD EPYC)."]}